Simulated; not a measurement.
{"formula": "Zn2VO4", "space_group": "Imma", "property": "infrared spectrum", "method": {"name": "r²SCAN+U (U = 1 eV on V), from the harmonic vibrations at Γ and the Born charges, with those charges from Berry phases, and with the electronic permittivity in HSE06", "program": "dft", "known_error": "In our tests of r²SCAN on 200 measured infrared and Raman lines of 41 crystals, half of the frequencies were within 1.6% and nine in ten within 7%, soft ones worst, but no intensity was compared with a measurement; none of those tests was on a magnet."}, "notes": ["In our tests HSE06's electronic permittivity was 5% below the measured one in MnO, and 7 to 25% below PBEsol+U's in four oxides.", "By symmetry, the optical modes are 5Ag + 2B1g + 4B2g + 4B3g, seen in Raman spectra alone; 8B1u + 6B2u + 6B3u, seen in infrared spectra alone; and 4Au, seen in neither.", "Only a few kinds of bond are examined in naming a mode's motion, so it may also stretch others.", "The magnetic order has less symmetry than the atoms, and the modes are averaged over its domains, so any splitting that it causes is left out.", "The lines are at their harmonic, transverse frequencies. Stability away from Γ wasn't calculated. Intensities are areas, averaged over directions and for a mole of the formula as it's written. A relative one has the largest as 100, and is null where symmetry forbids the line. Brackets give the direction of the field that is absorbed. Only the main shares of the kinetic energy are given.", "The remaining notes are on the crystal's structure and ground state.", "r²SCAN+U can choose the wrong magnetic order, or give one to a crystal that really has none.", "A U can give moments to a compound with one d electron that really has none, as it does the metal SrVO₃, and VO₂, whose ions really pair."], "caution": "Some of these results are doubtful; see the notes after them.", "values": {"infrared_active_lines": 20, "strongest_line_cm-1": 259, "its_intensity_km_per_mol": 1209, "total_intensity_km_per_mol": 6732, "highest_polar_longitudinal_frequency_cm-1": 786, "lines": [{"frequency_cm-1": 87, "symmetry": "B2u (∥ b)", "relative_intensity": 0, "raman_active": false, "kinetic_energy": "Zn 87%"}, {"frequency_cm-1": 108, "symmetry": "B3u (∥ a)", "relative_intensity": 0, "raman_active": false, "kinetic_energy": "Zn 60%, V 37%"}, {"frequency_cm-1": 127, "symmetry": "Au", "relative_intensity": null, "raman_active": false, "kinetic_energy": "Zn 79%, V 15%"}, {"frequency_cm-1": 139, "symmetry": "B3u (∥ a)", "relative_intensity": 7, "raman_active": false, "kinetic_energy": "V 58%, Zn 34%"}, {"frequency_cm-1": 146, "symmetry": "B1u (∥ c)", "relative_intensity": 0, "raman_active": false, "kinetic_energy": "Zn 86%"}, {"frequency_cm-1": 147, "symmetry": "B2u (∥ b)", "relative_intensity": 3, "raman_active": false, "kinetic_energy": "Zn 87%"}, {"frequency_cm-1": 162, "symmetry": "B1u (∥ c)", "relative_intensity": 0, "raman_active": false, "kinetic_energy": "Zn 73%"}, {"frequency_cm-1": 168, "symmetry": "Ag", "relative_intensity": null, "raman_active": true, "kinetic_energy": "Zn 85%, O 15%"}, {"frequency_cm-1": 172, "symmetry": "B2g", "relative_intensity": null, "raman_active": true, "kinetic_energy": "Zn 94%"}, {"frequency_cm-1": 177, "symmetry": "B3g", "relative_intensity": null, "raman_active": true, "kinetic_energy": "Zn 89%"}, {"frequency_cm-1": 184, "symmetry": "Au", "relative_intensity": null, "raman_active": false, "kinetic_energy": "V 82%", "motion": "stretches V–O"}, {"frequency_cm-1": 258, "symmetry": "B3g", "relative_intensity": null, "raman_active": true, "kinetic_energy": "O 93%", "motion": "stretches Zn–O"}, {"frequency_cm-1": 259, "symmetry": "B1u (∥ c)", "relative_intensity": 100, "raman_active": false, "kinetic_energy": "Zn 53%, O 45%", "motion": "stretches Zn–O"}, {"frequency_cm-1": 277, "symmetry": "B2u (∥ b)", "relative_intensity": 31, "raman_active": false, "kinetic_energy": "Zn 48%, O 38%", "motion": "stretches Zn–O"}, {"frequency_cm-1": 297, "symmetry": "B1g", "relative_intensity": null, "raman_active": true, "kinetic_energy": "O 100%", "motion": "stretches Zn–O"}, {"frequency_cm-1": 299, "symmetry": "B3u (∥ a)", "relative_intensity": 88, "raman_active": false, "kinetic_energy": "O 62%, Zn 21%, V 18%"}, {"frequency_cm-1": 305, "symmetry": "Ag", "relative_intensity": null, "raman_active": true, "kinetic_energy": "O 88%", "motion": "stretches Zn–O"}, {"frequency_cm-1": 319, "symmetry": "B2g", "relative_intensity": null, "raman_active": true, "kinetic_energy": "O 99%", "motion": "stretches V–O"}, {"frequency_cm-1": 325, "symmetry": "Au", "relative_intensity": null, "raman_active": false, "kinetic_energy": "O 89%"}, {"frequency_cm-1": 332, "symmetry": "B3u (∥ a)", "relative_intensity": 89, "raman_active": false, "kinetic_energy": "O 39%, V 36%, Zn 25%"}, {"frequency_cm-1": 346, "symmetry": "B2u (∥ b)", "relative_intensity": 7, "raman_active": false, "kinetic_energy": "O 90%", "motion": "stretches Zn–O"}, {"frequency_cm-1": 375, "symmetry": "B1u (∥ c)", "relative_intensity": 14, "raman_active": false, "kinetic_energy": "V 56%, O 30%"}, {"frequency_cm-1": 378, "symmetry": "B2u (∥ b)", "relative_intensity": 22, "raman_active": false, "kinetic_energy": "O 53%, V 33%", "motion": "stretches Zn–O"}, {"frequency_cm-1": 403, "symmetry": "B1u (∥ c)", "relative_intensity": 26, "raman_active": false, "kinetic_energy": "V 67%, O 20%"}, {"frequency_cm-1": 415, "symmetry": "B1g", "relative_intensity": null, "raman_active": true, "kinetic_energy": "O 100%", "motion": "stretches V–O"}, {"frequency_cm-1": 416, "symmetry": "B3u (∥ a)", "relative_intensity": 14, "raman_active": false, "kinetic_energy": "O 81%", "motion": "stretches V–O"}, {"frequency_cm-1": 428, "symmetry": "B2g", "relative_intensity": null, "raman_active": true, "kinetic_energy": "O 95%", "motion": "stretches Zn–O"}, {"frequency_cm-1": 455, "symmetry": "B3g", "relative_intensity": null, "raman_active": true, "kinetic_energy": "O 98%", "motion": "stretches Zn–O"}, {"frequency_cm-1": 477, "symmetry": "Au", "relative_intensity": null, "raman_active": false, "kinetic_energy": "O 99%"}, {"frequency_cm-1": 481, "symmetry": "B1u (∥ c)", "relative_intensity": 2, "raman_active": false, "kinetic_energy": "O 95%", "motion": "stretches Zn–O"}, {"frequency_cm-1": 504, "symmetry": "Ag", "relative_intensity": null, "raman_active": true, "kinetic_energy": "O 98%", "motion": "stretches Zn–O and V–O"}, {"frequency_cm-1": 532, "symmetry": "B1u (∥ c)", "relative_intensity": 82, "raman_active": false, "kinetic_energy": "O 78%, V 19%", "motion": "stretches V–O"}, {"frequency_cm-1": 556, "symmetry": "B3g", "relative_intensity": null, "raman_active": true, "kinetic_energy": "O 98%", "motion": "stretches Zn–O"}, {"frequency_cm-1": 557, "symmetry": "Ag", "relative_intensity": null, "raman_active": true, "kinetic_energy": "O 100%", "motion": "stretches Zn–O"}, {"frequency_cm-1": 566, "symmetry": "B3u (∥ a)", "relative_intensity": 0, "raman_active": false, "kinetic_energy": "O 80%, V 16%", "motion": "stretches V–O and Zn–O"}, {"frequency_cm-1": 574, "symmetry": "B2u (∥ b)", "relative_intensity": 52, "raman_active": false, "kinetic_energy": "O 77%, V 21%", "motion": "stretches V–O and Zn–O"}, {"frequency_cm-1": 646, "symmetry": "B2g", "relative_intensity": null, "raman_active": true, "kinetic_energy": "O 100%", "motion": "stretches V–O"}, {"frequency_cm-1": 646, "symmetry": "B1u (∥ c)", "relative_intensity": 18, "raman_active": false, "kinetic_energy": "O 92%", "motion": "stretches Zn–O and V–O"}, {"frequency_cm-1": 692, "symmetry": "Ag", "relative_intensity": null, "raman_active": true, "kinetic_energy": "O 100%", "motion": "stretches Zn–O and V–O"}]}, "structure": {"cell": {"a": 5.929, "b": 5.934, "c": 8.405}, "sites": [["Zn", "4a", 0, 0, 0], ["Zn", "4e", 0, 0.25, 0.6173], ["V", "4c", 0.25, 0.25, 0.25], ["O", "8h", 0, 0.0259, 0.2535], ["O", "8i", 0.2387, 0.25, 0.0271]], "relaxed_in": "r²SCAN+U (U = 1 eV on V)", "starting_structure": "a calculated one from the Materials Project"}, "ground_state": {"method": "r²SCAN+U", "program": "dft", "energy_above_hull_meV_per_atom": 20, "magnetic_order": "antiferromagnetic"}, "notes_on_the_results": {"notes": ["The second strongest line, at 332 cm⁻¹, is 89% as strong as the strongest, so a small error could make them change places.", "The Born charges, as means over directions and each element's atoms, are 2.36 for Zn, 4.99 for V and −2.43 for O. A line's dipole needn't follow from the mean Born charges, since their principal values run from 1.26 to 3.40 for Zn, from 3.07 to 6.17 for V and from −3.62 to −1.58 for O."]}, "run_times": {"this_property": ["r²SCAN+U finite-difference Γ-point phonons with their ground state (28 atoms, 81 k-points, spin-polarised): 35 min on 16 vCPUs (AMD EPYC).", "r²SCAN+U single point with Berry-phase polarisation, 26 runs (28 atoms, 7×7×7 k-mesh, spin-polarised): 5.0 to 12 min each on 32 vCPUs (AMD EPYC), summing to 3.8 h.", "HSE06 single point (28 atoms, 30 k-points, spin-polarised): 5.4 min on 16 vCPUs (AMD EPYC).", "HSE06 DFPT permittivity and Born charges with their ground state (28 atoms, 30 k-points, spin-polarised): 28 min on 32 vCPUs (AMD EPYC).", "Together these used 149 vCPU-hours."]}}